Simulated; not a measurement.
{"material": "amorphous SiO₂/largely crystalline HfO₂ with an oxide layer of 75% Lu and 25% Pm", "family": "dipole layers between amorphous silica and largely crystalline hafnia", "design": {"dopant": "Pm", "codopant": "Lu", "share": 75}, "added_cations_1e14_per_cm2": {"Lu": 5.44, "Pm": 1.81}, "method": "Learned potentials made this structure. NEP89 quenched the two films, and PET-MAD relaxed them, and then, with every mass set to 25 u, melted the middle of the stack at 5000 K, held it at 3200 K for 4.5 ps, cooled it to 1400 K in 9 ps and then to 100 K, and relaxed it. r²SCAN in our DFT code at 500 eV (PAW, Γ point, dipole correction) then relaxed it for up to 12 steps, towards 0.12 eV/Å. Atoms tagged 0 stayed where the potentials put them, and those tagged 2 moved as one body. The undoped stacks' and crystalline oxides' values were calculated beforehand in our DFT code, with the same PAW files. A threshold shift is the vacuum step of a blank, which is the same stack with a layer of HfO₂, less this stack's. The learned potential is poor for open 4f shells, so it melted La in place of Pm, and only the DFT relaxation tells the two apart. There Pm is trivalent, with its 4f electrons held in the core, so their levels are left out of the gap.", "check_against_measurements": "This method missed its check: for six elements, differences between mean shifts were 0.32 V off, where 0.25 was allowed and predicting no change gives 0.44. That supports a large change's direction, and not its size. The other quantities are unchecked. No measured shift was compared for Lu. No measured shift was compared for Pm.", "limits": "There is no silicon channel, gate metal or fixed charge, and the layer was put at the interface by hand. The potentials have no explicit long-range electrostatics. PET-MAD's energies favour large dipoles more than r²SCAN's do, so it probably exaggerates differences between layers. The slab's free faces can set its gap. The melt's height is fixed by an assumed volume for each oxide, which the added thickness mostly repeats.", "note": "This is one small glass. Its step scatters from glass to glass by 0.6 to 1.2 V, depending on the layer, so only the mean of many is a prediction. A state's shares are as our DFT code divides it among the atoms, and another division would give other shares.", "caution": "Some of these results are doubtful; see the notes after them.", "zero_of_the_shifts": "The blank only adds HfO₂ to HfO₂, which should shift nothing, yet its vacuum step lies 0.26 ± 0.05 V from that of the stack with no layer, for an unknown cause. So the zero of these shifts is unsure by about that much, and those from the blank were mostly more negative than the measured ones.", "threshold_shift_of_all_cells_V": {"mean": -0.288, "standard_error": 0.068, "cells": 128, "mean_from_the_stack_with_no_layer": -0.024}, "r2SCAN": {"vacuum_step_hafnia_less_silica_eV": -2.775, "slab_gap_eV": 3.059, "highest_filled_state_shares": {"O": 0.95, "Si": 0.03, "Hf": 0.0, "Lu": 0.0, "Pm": 0.01}, "lowest_empty_state_shares": {"O": 0.4, "Si": 0.0, "Hf": 0.59, "Lu": 0.01, "Pm": 0.0}, "threshold_shift_V": 1.799, "largest_force_left_eV_per_angstrom": 0.071, "dopants": {"Lu": {"effective_coordination_number": 4.93, "oxygen_bond_angstrom": 2.205, "share_of_its_oxygens_on_Si": 0.42, "share_of_its_oxygens_on_Hf": 0.62}, "Pm": {"effective_coordination_number": 4.14, "oxygen_bond_angstrom": 2.3, "share_of_its_oxygens_on_Si": 0.8, "share_of_its_oxygens_on_Hf": 0.3}}, "Si_O_Si_bridges": 40, "oxygens_on_one_Si": 16, "O_O_bonds": 0}, "structure_from_the_learned_potentials": {"cell_angstrom": [10.5, 10.5, 29.0], "elements": "O O O O O O Si O Si Si Si O O O O O Si Si Si O O O O O O Si Si Si O O O Si O O O O Si O O O O Si O O O O Si Si O O Si Si O O Si O O O O O Si Si Si Si O O O Si O O O Si O O Hf O O Hf O Hf O O O Hf O Hf O O O O Hf O Hf Hf Hf Hf O O O O O O Hf O O O Hf O Hf O O O O Hf O O Hf Hf O O O Hf O O Hf O Hf O O O Hf Hf O O O Hf Hf O O O O Hf O O Lu O O Lu O Lu Lu Pm O O O Lu O O O Lu O Pm O O", "tags": "10111001101101000101001001100010000101111001000010001111001111100101010121112212222122111221211121121122211112112222121221122112211122122111222111111111111111111111", "positions_angstrom": [[7.756, 2.751, 9.513], [5.072, 6.774, 6.349], [5.293, 4.042, 9.783], [6.628, 2.966, 16.381], [0.472, 9.65, 9.653], [7.881, 7.636, 6.012], [1.552, 8.604, 6.355], [7.051, 8.176, 10.706], [4.243, 5.32, 9.629], [4.148, 9.952, 6.187], [7.564, 9.652, 11.147], [3.087, 5.223, 10.728], [2.979, 3.093, 6.256], [1.203, 5.025, 12.612], [3.766, 5.393, 8.079], [9.77, 1.144, 8.444], [4.413, 2.364, 6.488], [9.786, 8.161, 12.585], [8.202, 1.289, 8.848], [5.656, 3.781, 14.068], [1.189, 4.68, 7.838], [5.832, 3.13, 6.18], [5.017, 0.893, 14.026], [2.469, 7.542, 7.219], [9.342, 5.638, 5.291], [1.184, 8.249, 10.158], [5.418, 9.972, 13.294], [9.357, 4.074, 5.738], [6.7, 7.83, 8.204], [0.802, 9.751, 7.218], [1.202, 6.905, 9.306], [0.252, 5.694, 8.699], [4.373, 0.968, 5.64], [9.897, 6.681, 7.699], [2.63, 5.498, 5.756], [7.372, 5.598, 9.762], [3.447, 0.871, 8.641], [7.016, 5.294, 15.585], [3.807, 0.609, 10.217], [3.422, 3.355, 12.451], [0.445, 7.783, 11.508], [7.42, 2.819, 6.46], [1.883, 1.278, 8.458], [3.365, 5.913, 13.42], [0.444, 3.66, 5.65], [4.423, 2.023, 8.076], [1.805, 4.212, 6.382], [0.62, 0.262, 8.457], [3.056, 2.426, 17.314], [3.784, 10.035, 7.78], [9.432, 7.019, 6.159], [6.34, 7.835, 6.626], [6.532, 10.454, 12.137], [10.042, 4.955, 9.92], [6.589, 7.059, 9.634], [2.701, 8.721, 10.454], [8.34, 2.939, 5.052], [7.462, 1.465, 7.393], [5.817, 8.759, 14.244], [5.049, 6.696, 9.929], [2.787, 4.824, 12.306], [6.908, 4.028, 10.122], [6.948, 3.791, 14.981], [3.541, 6.37, 6.804], [8.438, 3.956, 7.136], [7.749, 0.09, 9.821], [2.795, 9.296, 5.482], [9.352, 1.986, 14.776], [5.598, 9.187, 6.062], [4.168, 9.51, 12.371], [0.24, 7.899, 5.615], [3.101, 10.053, 11.292], [7.901, 3.18, 21.93], [10.467, 5.285, 15.109], [8.391, 6.588, 19.672], [3.41, 9.908, 17.84], [7.9, 10.181, 21.931], [4.062, 1.426, 22.427], [1.364, 8.93, 19.905], [1.397, 6.675, 23.522], [7.944, 1.428, 23.887], [10.429, 6.677, 22.128], [10.428, 3.177, 22.13], [6.644, 4.704, 17.578], [2.692, 4.926, 23.898], [1.397, 3.175, 23.523], [8.388, 10.223, 18.498], [9.066, 8.522, 20.313], [6.552, 1.225, 19.735], [7.944, 4.928, 23.886], [6.651, 3.175, 23.517], [4.287, 8.563, 20.307], [9.314, 4.926, 22.415], [10.297, 3.243, 19.56], [2.005, 8.828, 16.781], [3.034, 10.032, 19.765], [0.251, 1.426, 23.943], [7.971, 3.161, 18.688], [2.132, 0.05, 15.586], [5.505, 1.425, 23.948], [1.334, 1.807, 19.234], [0.006, 3.704, 17.631], [1.397, 10.175, 23.523], [0.25, 4.927, 23.944], [2.651, 6.679, 21.941], [5.17, 3.386, 18.747], [10.183, 5.658, 16.962], [6.634, 5.259, 19.691], [6.586, 3.121, 20.145], [10.427, 10.175, 22.132], [0.516, 10.174, 17.652], [3.803, 1.406, 20.282], [5.175, 10.176, 22.135], [6.651, 6.674, 23.516], [2.692, 1.429, 23.9], [5.504, 8.424, 23.948], [1.682, 6.479, 19.912], [9.314, 1.426, 22.415], [0.686, 7.337, 16.506], [2.649, 3.18, 21.94], [7.902, 6.679, 21.93], [4.882, 6.653, 19.324], [8.31, 5.915, 17.727], [2.692, 8.428, 23.897], [4.064, 8.425, 22.426], [2.922, 7.044, 18.562], [3.138, 3.066, 19.266], [5.504, 4.925, 23.948], [7.943, 8.427, 23.885], [0.474, 2.236, 14.894], [10.19, 10.122, 19.444], [7.47, 1.326, 17.631], [0.25, 8.424, 23.945], [5.175, 3.175, 22.135], [9.305, 0.897, 13.626], [6.651, 10.174, 23.517], [9.315, 8.425, 22.415], [8.371, 3.268, 14.361], [5.945, 0.351, 17.056], [9.538, 1.417, 20.303], [5.176, 6.675, 22.134], [4.062, 4.925, 22.427], [2.649, 10.182, 21.941], [1.516, 4.43, 19.724], [5.277, 2.554, 12.491], [8.931, 9.377, 11.945], [9.25, 4.826, 20.392], [0.831, 0.243, 13.766], [7.024, 3.748, 11.704], [1.016, 1.7, 16.904], [1.343, 6.677, 14.312], [9.479, 4.769, 12.106], [3.004, 7.788, 15.409], [1.903, 0.283, 12.037], [3.905, 5.114, 20.297], [6.975, 9.68, 20.004], [5.195, 6.068, 17.439], [10.451, 6.599, 18.978], [0.232, 8.619, 13.853], [4.193, 0.907, 16.181], [8.989, 1.486, 16.298], [5.007, 6.749, 14.865], [8.997, 6.81, 12.898], [6.655, 7.716, 19.366]]}, "structure_after_r2SCAN": {"cell_angstrom": [10.5, 10.5, 29.0], "elements": "O O O O O O Si O Si Si Si O O O O O Si Si Si O O O O O O Si Si Si O O O Si O O O O Si O O O O Si O O O O Si Si O O Si Si O O Si O O O O O Si Si Si Si O O O Si O O O Si O O Hf O O Hf O Hf O O O Hf O Hf O O O O Hf O Hf Hf Hf Hf O O O O O O Hf O O O Hf O Hf O O O O Hf O O Hf Hf O O O Hf O O Hf O Hf O O O Hf Hf O O O Hf Hf O O O O Hf O O Lu O O Lu O Lu Lu Pm O O O Lu O O O Lu O Pm O O", "tags": "10111001101101000101001001100010000101111001000010001111001111100101010121112212222122111221211121121122211112112222121221122112211122122111222111111111111111111111", "positions_angstrom": [[7.753, 2.725, 9.539], [5.072, 6.774, 6.349], [5.383, 4.055, 9.879], [6.912, 3.347, 16.286], [0.513, 9.645, 9.656], [7.881, 7.636, 6.012], [1.552, 8.604, 6.355], [7.081, 8.17, 10.721], [4.295, 5.311, 9.62], [4.148, 9.952, 6.187], [7.6, 9.666, 11.077], [3.12, 5.21, 10.693], [2.979, 3.093, 6.256], [1.319, 5.151, 12.622], [3.766, 5.393, 8.079], [9.77, 1.144, 8.444], [4.413, 2.364, 6.488], [9.832, 8.305, 12.562], [8.202, 1.289, 8.848], [5.834, 3.854, 13.979], [1.189, 4.68, 7.838], [5.832, 3.13, 6.18], [5.144, 1.03, 13.907], [2.469, 7.542, 7.219], [9.342, 5.638, 5.291], [1.24, 8.259, 10.166], [5.514, 10.092, 13.206], [9.357, 4.074, 5.738], [6.7, 7.83, 8.204], [0.802, 9.751, 7.218], [1.19, 6.908, 9.332], [0.252, 5.694, 8.699], [4.373, 0.968, 5.64], [9.897, 6.681, 7.699], [2.63, 5.498, 5.756], [7.422, 5.643, 9.623], [3.447, 0.871, 8.641], [7.113, 5.618, 15.345], [3.853, 0.621, 10.2], [3.534, 3.46, 12.518], [0.574, 7.851, 11.592], [7.42, 2.819, 6.46], [1.883, 1.278, 8.458], [3.527, 6.073, 13.314], [0.444, 3.66, 5.65], [4.423, 2.023, 8.076], [1.805, 4.212, 6.382], [0.62, 0.262, 8.457], [3.298, 2.792, 17.165], [3.784, 10.035, 7.78], [9.432, 7.019, 6.159], [6.34, 7.835, 6.626], [6.579, 10.534, 12.014], [10.033, 4.973, 9.93], [6.614, 7.076, 9.621], [2.768, 8.721, 10.44], [8.34, 2.939, 5.052], [7.462, 1.465, 7.393], [6.008, 8.922, 14.161], [5.088, 6.687, 9.947], [2.889, 4.916, 12.298], [7.044, 4.103, 10.102], [7.141, 4.073, 14.827], [3.541, 6.37, 6.804], [8.438, 3.956, 7.136], [7.744, 0.031, 9.716], [2.795, 9.296, 5.482], [9.564, 2.286, 14.694], [5.598, 9.187, 6.062], [4.224, 9.566, 12.372], [0.24, 7.899, 5.615], [3.161, 10.065, 11.264], [8.161, 3.667, 21.762], [10.571, 5.657, 14.955], [8.627, 7.052, 19.474], [3.697, 10.292, 17.691], [8.161, 10.668, 21.763], [4.323, 1.913, 22.26], [1.605, 9.312, 19.883], [1.657, 7.162, 23.355], [8.205, 1.915, 23.72], [10.689, 7.164, 21.961], [10.688, 3.664, 21.963], [6.863, 5.137, 17.389], [2.952, 5.413, 23.731], [1.658, 3.662, 23.355], [8.647, 10.67, 18.41], [9.297, 8.963, 20.176], [6.811, 1.717, 19.594], [8.204, 5.415, 23.718], [6.912, 3.662, 23.349], [4.538, 9.063, 20.137], [9.575, 5.413, 22.247], [10.577, 3.717, 19.399], [2.312, 9.079, 16.665], [3.229, 10.503, 19.579], [0.511, 1.913, 23.776], [8.208, 3.647, 18.523], [2.334, 0.341, 15.484], [5.765, 1.912, 23.781], [1.59, 2.23, 19.104], [0.29, 4.109, 17.472], [1.658, 10.662, 23.356], [0.511, 5.414, 23.777], [2.911, 7.166, 21.774], [5.407, 3.856, 18.607], [10.394, 6.035, 16.792], [6.864, 5.746, 19.501], [6.863, 3.622, 19.988], [10.687, 10.662, 21.964], [0.846, 10.522, 17.627], [4.054, 1.852, 20.113], [5.436, 10.663, 21.968], [6.912, 7.162, 23.349], [2.952, 1.916, 23.732], [5.764, 8.912, 23.78], [1.907, 7.007, 19.744], [9.575, 1.913, 22.248], [0.954, 7.656, 16.356], [2.91, 3.667, 21.772], [8.162, 7.167, 21.762], [5.131, 7.145, 19.107], [8.521, 6.345, 17.528], [2.952, 8.915, 23.729], [4.324, 8.912, 22.258], [3.116, 7.588, 18.343], [3.391, 3.5, 19.075], [5.765, 5.412, 23.78], [8.204, 8.914, 23.717], [0.684, 2.524, 14.737], [10.425, 10.559, 19.349], [7.704, 1.758, 17.532], [0.51, 8.912, 23.777], [5.436, 3.663, 21.968], [9.413, 1.124, 13.628], [6.912, 10.662, 23.35], [9.575, 8.913, 22.247], [8.603, 3.586, 14.253], [6.192, 0.765, 16.958], [9.789, 1.905, 20.157], [5.436, 7.162, 21.966], [4.323, 5.412, 22.259], [2.91, 10.669, 21.773], [1.789, 4.907, 19.538], [5.413, 2.698, 12.36], [8.995, 9.494, 11.857], [9.494, 5.293, 20.226], [0.937, 0.41, 13.724], [7.274, 3.951, 11.688], [1.254, 2.036, 16.757], [1.531, 6.96, 14.119], [9.608, 4.96, 12.124], [3.24, 8.076, 15.243], [1.94, 0.295, 11.97], [4.16, 5.659, 20.121], [7.168, 10.149, 19.86], [5.396, 6.499, 17.238], [10.672, 7.063, 18.827], [0.245, 8.83, 13.826], [4.411, 1.22, 16.035], [9.282, 1.88, 16.261], [5.149, 6.974, 14.688], [9.014, 6.964, 12.822], [6.899, 8.193, 19.141]]}, "notes_on_the_results": {"known_limit": "Where our DFT code holds a lanthanide's 4f shell in the core, it uses pslibrary's PAW files with an added f projector. That projector was set by agreement with VASP, so a repeat in VASP isn't wholly independent. "}, "run_times": ["melt and quench of 2 cells with the learned potential PET-MAD, 64 runs (164 atoms): 2,552 to 5,030 s each on 4 vCPUs (AMD EPYC, Intel Xeon).", "r²SCAN relaxation in our DFT code, 128 runs (164 atoms): 147 to 1,136 s each on 16 vCPUs (AMD EPYC, Intel Xeon).", "HSE06 single point in our DFT code, 4 runs (164 atoms): 464 to 1,301 s each on 16 vCPUs (AMD EPYC, Intel Xeon)."]}